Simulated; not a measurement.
{"formula": "CuMg3O4", "space_group": "Pm-3m", "property": "altermagnetism and spin splitting", "method": {"name": "r²SCAN", "program": "dft", "known_error": "Its classing of a given order agreed with a second analysis for all 137 antiferromagnets in our tests, so it is as sure as the calculated order and structure."}, "notes": ["These values belong to the calculated collinear order, which may well not be the real one, and another order would have others.", "The remaining notes are on the crystal's structure and ground state.", "Without a U, r²SCAN can turn an insulating oxide or halide with moments into a metal.", "r²SCAN can give a metal moments that are too large, or that the real one lacks, and can choose the wrong order."], "caution": "The crystal's structure or ground state is in some doubt; see the notes after the results.", "values": {"is_altermagnet": false, "largest_spin_moment_within_a_sphere_μB": 0.39}, "structure": {"cell": {"a": 4.199}, "sites": [["Cu", "1a", 0, 0, 0], ["Mg", "3c", 0, 0.5, 0.5], ["O", "1b", 0.5, 0.5, 0.5], ["O", "3d", 0.5, 0, 0]], "relaxed_in": "r²SCAN", "starting_structure": "a calculated one from the Materials Project"}, "ground_state": {"method": "r²SCAN", "program": "dft", "energy_above_hull_meV_per_atom": 30, "magnetic_order": "antiferromagnetic"}, "notes_on_the_results": {"notes": ["In the calculated order, spins are opposed in 1/3 of the Cu–Cu pairs at 4.20 Å and in 2/3 at 5.94 Å. The real crystal's pattern can be another.", "It isn't an altermagnet, since a translation takes one spin's atoms to the other's, which makes the two spins' bands the same at every k-point. None of the orders that were searched is one.", "The remaining notes are on the crystal's structure and ground state.", "In its magnetic order, a distortion strains the crystal by up to 0.3%, which is averaged out in the structure that is given."]}}